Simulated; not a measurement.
{"formula": "VMnFe4", "space_group": "P2/c", "property": "a calculation that gave no result", "of": {"calculation": "magnetocrystalline anisotropy", "settings": {"functional": "r2SCAN", "self-consistent": false}}, "method": {"name": "magnetocrystalline anisotropy, for the crystal as relaxed in r²SCAN", "program": "dft"}, "notes": ["The remaining notes are on the crystal's structure and ground state.", "r²SCAN puts the magnetic metals Cr, Fe and Co too low in energy beside many of their compounds, so one that has been made can seem unstable, most of all where that element is among its competing phases.", "r²SCAN can give a metal moments that are too large, or that the real one lacks, and can choose the wrong order."], "structure": {"cell": {"a": 2.542, "b": 8.188, "c": 7.064, "beta": 89.83}, "sites": [["V", "2e", 0, 0.1247, 0.25], ["Mn", "2e", 0, 0.6251, 0.25], ["Fe", "4g", 0.3597, 0.374, 0.0835], ["Fe", "4g", 0.3414, 0.1233, 0.5833]], "relaxed_in": "r²SCAN", "starting_structure": "a calculated one from the Alexandria database"}, "ground_state": {"method": "r²SCAN", "program": "dft", "energy_above_hull_meV_per_atom": 119, "magnetic_order": "ferrimagnetic"}, "notes_on_the_results": {"notes": ["The anisotropy is not settled, since the spins' response to spin–orbit coupling comes out unstable. An unstable response may be the method's fault, or the calculated collinear order may be no minimum."]}, "run_times": {"this_calculation": ["r²SCAN single point with force-theorem magnetic anisotropy, stopped by an error, 3 runs (12 atoms, 320 k-points, spin-polarised): 2.0 to 2.4 min each on 16 vCPUs, summing to 6.6 min."]}}